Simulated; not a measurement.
{"formula": "C16H15", "space_group": "P-1", "property": "refractive index and optical absorption", "method": {"name": "r²SCAN+rVV10 by independent particles, moved to HSE06's gap, without excitons, local fields, phonons or spin–orbit coupling", "program": "dft", "known_error": "In our tests on three crystals of molecules or rare-gas atoms the refractive index was 6 to 9% too high, partly because their relaxed cells are denser than the measured ones."}, "notes": ["Local fields, which are strong in a molecule or a molecular ion, would lower the index most along its bonds, and can halve the birefringence.", "The onsets rest on HSE06's gap, which is too narrow in such crystals, and leave out excitons, which lower a real edge and so take back much of that error, or reverse it. In our two tests, that gap lay 0.3 and 0.4 eV above the measured edge of absorption.", "Coordinates of k are in the reciprocal axes of the conventional cell."], "caution": "Some of these results are doubtful; see the notes after them.", "structure": {"cell": {"a": 8.011, "b": 8.686, "c": 9.062, "alpha": 118.63, "beta": 92.65, "gamma": 101.54}, "sites": [["C", "2i", 0.0553, 0.4068, 0.1648], ["C", "2i", 0.0567, 0.8883, 0.1677], ["C", "2i", 0.0793, 0.2587, 0.8603], ["C", "2i", 0.0814, 0.7432, 0.8713], ["C", "2i", 0.1094, 0.5602, 0.3291], ["C", "2i", 0.1352, 0.8915, 0.035], ["C", "2i", 0.1366, 0.4073, 0.0288], ["C", "2i", 0.1559, 0.2681, 0.7267], ["C", "2i", 0.2426, 0.7081, 0.3618], ["C", "2i", 0.2699, 0.5594, 0.0602], ["C", "2i", 0.2821, 0.0481, 0.0701], ["C", "2i", 0.2884, 0.4154, 0.7563], ["C", "2i", 0.2978, 0.8674, 0.5389], ["C", "2i", 0.3197, 0.708, 0.2275], ["C", "2i", 0.343, 0.5601, 0.9218], ["C", "2i", 0.3639, 0.4237, 0.6112], ["H", "2i", 0.0446, 0.5625, 0.4325], ["H", "2i", 0.0992, 0.0033, 0.2962], ["H", "2i", 0.111, 0.1553, 0.5976], ["H", "2i", 0.1433, 0.7437, 0.7674], ["H", "2i", 0.1895, 0.8883, 0.6089], ["H", "2i", 0.2632, 0.176, 0.1699], ["H", "2i", 0.2913, 0.4862, 0.559], ["H", "2i", 0.2956, 0.0595, 0.9561], ["H", "2i", 0.3528, 0.9919, 0.5371], ["H", "2i", 0.3602, 0.2886, 0.5067], ["H", "2i", 0.3962, 0.8478, 0.6121], ["H", "2i", 0.4043, 0.0312, 0.1122], ["H", "2i", 0.4222, 0.8235, 0.2506], ["H", "2i", 0.4475, 0.675, 0.9466], ["H", "2i", 0.4979, 0.5037, 0.6521]], "relaxed_in": "r²SCAN+rVV10", "starting_structure": "a measured one from the Crystallography Open Database"}, "values": {"refractive_index_at_long_wavelengths": 2.15, "electronic_permittivity": 4.61, "refractive_index_at_589_nm": 1.6, "refractive_index_at_589_nm_by_polarisation": {"at 36° from a": 0.0, "at 47° from b": 2.38, "at 22° from c": 2.42}, "birefringence_at_long_wavelengths": 0.072, "birefringence_at_589_nm": 2.423, "abbe_number": null, "onset_of_direct_absorption_at_1_per_μm_eV": 1.42, "onset_above_band_gap_eV": 0.0, "onset_of_direct_absorption_at_10_per_μm_eV": 1.54, "direct_absorption_at_589_nm_per_μm": 0, "efficiency_of_an_ideal_solar_cell_0.5_μm_thick_by_direct_absorption_percent": 23.6}, "ground_state": {"method": "r²SCAN+rVV10", "program": "dft", "energy_above_hull_meV_per_atom": 110, "magnetic_order": "none"}, "notes_on_the_results": {"notes": ["Every transition is moved up by 0.27 eV, which makes the least direct gap 1.42 eV, as in HSE06. That is also its band gap.", "The transition across r²SCAN+rVV10's least direct gap, at the zone-boundary point k = (0, 0.5, −0.5), is weak: its Kane energy 2|p|²/m is 0.68 eV, as a mean over polarisations. The first transition at that point whose mean Kane energy is 1 eV or more lies 1.74 eV higher.", "Some polarisation reaches 1 per μm at 1.42 eV, and each has done so by 2.67 eV. But they don't all reach it at once until 4.45 eV.", "Up to 8 eV, the mean ε₂, smoothed by 0.1 eV, has 5 peaks, of which the lowest in energy and the most prominent are 4.2 at 1.6 eV, 4.3 at 3.0 eV, 4.0 at 4.9 eV and 4.5 at 5.9 eV.", "Light of 589 nm lies above the direct gap, so the index there is the real part of a complex one, which we haven't tested and which can change fast with the wavelength. The mean index rises by 0.2634 from 656 to 486 nm, for an Abbe number of 2.3, which doesn't count, since the crystal absorbs at or near those wavelengths.", "The mean indices, the absorption, its onsets and the efficiency are from n and k averaged over the three principal polarisations, whose permittivities are the eigenvalues of the complex tensor. The electronic permittivity is the mean of those eigenvalues in the static limit, and so needn't be the mean index squared. At 589 nm the three polarisations have indices of 0.00, 2.38 and 2.42, and coefficients 4πk/λ of 28, under 0.01 and under 0.01 per μm. The onsets that are given for single polarisations are for linear ones, which needn't be these. Where the polarisations differ much, a real film or powder can be far from their mean, depending on its grains' size and orientation. For the first polarisation, ε₁ is negative, with next to no ε₂, so no transition absorbs that light and it is reflected. The index, which is the real part of a complex one, is then nearly zero. The coefficient only says how fast the light dies away inside the crystal, and counts as zero in the mean. Strong transitions at lower photon energies push at least one polarisation's ε₁ near or below zero there. Local fields and those transitions' lifetimes would move and weaken that resonance, so the values at this wavelength are only rough.", "Sunlight (AM1.5G) offers 31.9 mA/cm² above the band gap of 1.42 eV, of which a film 500 nm thick on a mirror, with no reflection at its front, absorbs 23.0. With only the radiative loss of a perfect absorber with that gap, a film's efficiency would be 23.6%.", "At photon energies where a polarisation has a negative ε₁ and an ε₂ under 0.05, it reflects light and hardly absorbs it, so its k counts as zero in the absorption, the onsets and the efficiency. That holds for a uniform film, and for these smeared lines, which have no far tails. Lines with tails could absorb much of that light, and so could a film of very fine grains, unless all three ε₁ are negative. Counting that k would raise the efficiency from 23.6 to 28.2%.", "The remaining notes are on the crystal's structure and ground state.", "The crystal's relaxation began in space group P1 with 62 atoms in the primitive cell, and ended within 0.03 Å of the higher symmetry of space group P-1.", "In our tests on crystals of molecules, so narrow a gap in r²SCAN+rVV10 was typically 25 to 40% narrower than HSE06's, which may itself be too narrow."]}, "run_times": {"this_property": ["HSE06 single point with band energies (62 atoms, 3×3×3 k-mesh, bands at 7 k-points): 37 s on 32 vCPUs (AMD EPYC).", "r²SCAN+rVV10 single point with independent-particle optics (62 atoms, 36 k-points, 217 bands, k·p interpolation between the k-points): 51 s on 16 vCPUs (AMD EPYC).", "r²SCAN+rVV10 single point with independent-particle optics (62 atoms, 36 k-points, 1 k-point for the optics, 73 empty bands): 48 s on 16 vCPUs (AMD EPYC).", "Together these used 46 vCPU-minutes."]}}